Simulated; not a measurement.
{"formula": "Cu2GaSnTe4", "space_group": "I-42m", "property": "Mössbauer parameters", "of": {"nucleus": "119Sn"}, "method": {"name": "r²SCAN+rVV10", "program": "dft", "known_error": "In our tests its isomer shifts missed 27 measured ones by 0.12 mm/s on average, and its splittings were typically a quarter off, and too large for tin(II)."}, "notes": ["The parameters are for atoms at rest. Velocities are for the γ ray of 23.87 keV. The splitting has the sign of eQVzz, for the excited level's tabulated quadrupole moment Q of −132 mb (Stone, IAEA, INDC(NDS)-0833, 2021).", "The isomer shift is against CaSnO₃ or SnO₂, from the density at the nucleus by a straight line that is fitted to the measured shifts of 27 sites. How well it ranks similar crystals hasn't been tested.", "Spin–orbit coupling is left out, which can move the gradients at and beside Sn and Te. In our tests it moved some heavy elements' by next to nothing, and Bi's in Bi₂Se₃ by over half."], "values": {"sites": {"Sn": {"isomer_shift_mm_per_s": 3.03, "quadrupole_splitting_mm_per_s": -0.08, "Vzz_1e21_V_per_m2": 0.94, "asymmetry": 0, "Vzz_axis": "along c"}}}, "structure": {"cell": {"a": 6.212, "c": 12.099}, "sites": [["Cu", "4d", 0, 0.5, 0.25], ["Ga", "2a", 0, 0, 0], ["Sn", "2b", 0, 0, 0.5], ["Te", "8i", 0.228, 0.228, 0.1409]], "relaxed_in": "r²SCAN+rVV10", "starting_structure": "a calculated one from the Alexandria database"}, "ground_state": {"method": "r²SCAN+rVV10", "program": "dft", "energy_above_hull_meV_per_atom": 75, "magnetic_order": "none"}, "notes_on_the_results": {"notes": ["By Löwdin's projections, Sn's valence shell holds 1.73 s and 2.05 p electrons, of which the p orbital along the axis of Vzz holds 0.67 electrons, and the two across it 0.69 each on average. These counts move charge from anions to cations, so they compare only between sites with like neighbours, and to about 0.03 electron. In our tests an imbalance of under 0.2 electron followed the gradient poorly. In a few test crystals an s electron was worth about +3.6 mm/s of shift, and a p electron −0.4."]}, "run_times": {"this_property": ["r²SCAN+rVV10 single point with electric field gradients, 2 runs (8 atoms): 16 s (800 k-points) and 34 s (2,025 k-points) on 16 vCPUs (AMD EPYC).", "r²SCAN+rVV10 single point (8 atoms, 392 k-points): 47 s on 4 vCPUs (AMD EPYC).", "Together these used 16 vCPU-minutes."]}}